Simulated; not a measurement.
{"formula": "SrZr6O2F22", "space_group": "P6_3mc", "property": "doping limits", "method": {"name": "r²SCAN supercells of the charged native defects, at one k-point, corrected for their size, and set against HSE06's band edges", "program": "VASP 6.6.1, with our DFT code for the band edges and the permittivity, and pydefect 0.10.1 for the correction", "known_error": "Where two crystals' limits differed by 0.75 eV or more, the one with the lower value had reached the higher measured carrier density in 26 of 26 p-type pairs, mostly against three oxides, and 36 of 47 n-type ones, and in wide gaps the limits can be too hopeful by 0.7 eV or more."}, "notes": ["A limit is the Fermi level at which the first of these native defects costs nothing, and says nothing of whether a dopant dissolves or is shallow. The growth may be as rich in F as the element is at 0 K, and isn't limited by the hot gas.", "Aligned by the mean electrostatic potential, HSE06's valence-band top lies 0.80 eV below r²SCAN's, and its conduction-band bottom 0.49 eV above r²SCAN's, whose gap is 5.48 eV with the supercell's settings. HSE06 can make a gap this wide too narrow, and both limits too hopeful. In our tests the limits were up to 0.7 eV too hopeful in main-group oxides and nitrides, and the gaps fell shortest in salts, while those of titanates and a tantalate were about right. The chemical potentials are bounded by the crystal's competing phases, calculated in our DFT code with r²SCAN at 0 K, and by O₂ at 1000 K and 1 bar, with free energies from CODATA and the NIST-JANAF tables. Any lower form of its own formula is ignored.", "The remaining notes are on the crystal's structure and ground state.", "The gap of a halide in r²SCAN is typically 25 to 35% too narrow, by our tests."], "caution": "Some of these results are doubtful; see the notes after them.", "values": {"host_band_gap_eV": 6.78, "p_type_limit_above_valence_band_eV": null, "n_type_limit_below_conduction_band_eV": null, "growth_for_these_limits": "the best for each doping"}, "structure": {"cell": {"a": 7.51, "c": 15.03}, "sites": [["Sr", "2b", "1/3", "2/3", 0.0069], ["Zr", "6c", 0.1731, 0.8269, 0.3751], ["Zr", "6c", 0.1791, 0.8209, 0.652], ["O", "2b", "1/3", "2/3", 0.3535], ["O", "2b", "1/3", "2/3", 0.6772], ["F", "2a", 0, 0, 0.3074], ["F", "6c", 0.1135, 0.8865, 0.118], ["F", "6c", 0.1244, 0.8756, 0.9275], ["F", "6c", 0.1971, 0.8029, 0.5148], ["F", "6c", 0.4918, 0.5082, 0.1143], ["F", "6c", 0.493, 0.507, 0.9114], ["F", "12d", 0.0019, 0.331, 0.7635]], "relaxed_in": "r²SCAN", "starting_structure": "a guess, made by putting other elements into another crystal's structure, and relaxing or resizing it with learned potentials"}, "ground_state": {"method": "r²SCAN", "program": "our DFT code", "energy_above_hull_meV_per_atom": 0, "magnetic_order": "none"}, "notes_on_the_results": {"notes": ["The perfect crystal gains by a distortion that a defect or a carrier set off in another calculation, so it is probably unstable at 0 K, and these numbers are for the undistorted form.", "The limits are from vacancies of Sr, Zr, O and F; interstitial Sr, Zr, O and F; the antisites F on O, F on Sr, F on Zr, O on Sr, O on Zr, Sr on F, Sr on O, Zr on F, Zr on O, Zr on Sr, O on F and Sr on Zr. Of the sites of F, only three were calculated. Net charges are in brackets, with any spin. With its electrons paired, each is taken at its usual charges, or, if it has none, at growing charges of both signs, up to one that is too great for it, and beyond 4 only as far as its ions' full charges lead. Unpaired electrons are tried where one of those states has a level for them. A listed state needn't be the defect's stable one anywhere in the gap, and at a high charge may include carriers that the host traps beside it. The supercell has 186 atoms, and its images lie 13.0 Å apart. There, at one mean-value k-point, away from Γ, VASP relaxed 190 defect structures with PBEsol, and then, with r²SCAN, each defect's best at each charge that it held. A relaxation stops, often at its first step in the second functional, once it is predicted to gain under 4 meV more in the first or 8 meV in the second, and that gain is counted. One that runs out of steps may have up to 50 meV left. The size correction (after Kumagai and Oba) uses a static permittivity of 11 to 32 by axis.", "p-type limit: not settled, since a calculation gave no energy for interstitial F (+) and interstitial Zr (4+), which might pin first. The structures that did settle put it at 3.57 eV or more, counted from the valence-band top into the gap. With the Fermi level at that value, the F vacancy (+) costs nothing. This is with chemical potentials, counted from the elements at 0 K, of −7.68 eV for Sr, −9.40 eV for Zr, −1.10 eV for O and −2.71 eV for F, in equilibrium with O₂ gas at 1000 K and 1 bar, solid ZrF₄ from the Materials Project and solid SrZrF₆ from the Materials Project.", "In that growth, with the Fermi level at the valence-band top, the formation energies, in the order in which the donors would pin it, are −3.57 eV for the F vacancy (+), −3.31 eV for F on O (+), −5.79 eV for the O vacancy (2+), −4.90 eV for interstitial Sr (2+), −4.63 eV for Zr on Sr (2+), −9.13 eV for Sr on O (4+), −11.20 eV for Zr on F (5+), −6.45 eV for Sr on F (3+), −12.63 eV for Zr on O (6+), −8.71 eV for Zr on O (5+, spin 1/2), −6.46 eV for Zr on F (4+, spin 1/2), −4.38 eV for Sr on O (3+, spin 1/2), −4.06 eV for Zr on O (4+), −1.49 eV for Sr on F (2+, spin 1/2), −1.98 eV for Zr on F (3+), −0.13 eV for Zr on O (3+, spin 1/2), 0.32 eV for Sr on O (2+), 1.14 eV for interstitial Sr (+, spin 1/2), 3.75 eV for Zr on F (2+, spin 1/2), 5.29 eV for Zr on O (2+), 4.09 eV for Sr on F (+), 6.91 eV for O on Sr (+, spin 1/2) and 9.60 eV for Zr on F (+). Around the F vacancy (+), its 9 nearest F (at first 2.43 to 2.56 Å away) move by 0.1 to 0.3 Å inwards, and its 3 nearest Zr (at first 2.47 Å away) move about 0.15 Å outwards.", "n-type limit: not settled, since a calculation gave no energy for interstitial O (2−), which might pin first. The structures that did settle put it at 0.40 eV or more, counted from the conduction-band bottom into the gap. With the Fermi level at that value, the F vacancy (−) and the Sr vacancy (2−) cost nothing. This is with chemical potentials, counted from the elements at 0 K, of −3.03 eV for Sr, −0.33 eV for Zr, −5.49 eV for O and −4.99 eV for F, in equilibrium with solid SrZrF₆ from the Materials Project and solid SrZr₃O₄F₆ (structure by analogy). The limit depends on how stable solid SrZr₃O₄F₆ really is, for which only a predicted structure was used.", "In that growth, with the Fermi level at the conduction-band bottom, the formation energies, in the order in which the acceptors would pin it, are −0.40 eV for the F vacancy (−), −0.79 eV for the Sr vacancy (2−), −0.38 eV for O on F (−), −0.07 eV for Sr on Zr (2−), 0.05 eV for F on Zr (5−), 0.34 eV for the Zr vacancy (4−), 4.28 eV for F on Zr (4−, spin 1/2), 3.29 eV for F on Sr (3−), 2.40 eV for Zr on O (2−), 1.31 eV for interstitial F (−), 4.66 eV for the Zr vacancy (3−, spin 1/2), 1.75 eV for Zr on F (−), 8.28 eV for O on Zr (4−), 5.04 eV for F on Sr (2−, spin 1/2), 2.66 eV for Zr on O (−, spin 1/2), 8.95 eV for F on Zr (3−), 10.43 eV for O on Zr (3−, spin 1/2), 9.22 eV for O on Sr (2−), 4.63 eV for Sr on Zr (−, spin 1/2), 5.21 eV for Sr on F (−), 13.26 eV for O on Zr (2−, spin 1), 13.52 eV for F on Zr (2−, spin 1/2), 10.48 eV for F on Sr (−), 11.88 eV for O on Sr (−, spin 1/2) and 18.01 eV for O on Zr (−, spin 1/2). For F on Zr (−) and a lower form of O on Zr (4−) there is only a rough estimate from PBEsol, by which each would pin the Fermi level later. Around the F vacancy (−), its 9 nearest F (at first 2.43 to 2.56 Å away) move by up to 0.3 Å inwards, and its 3 nearest Zr (at first 2.47 Å away) move about 0.1 Å outwards.", "F on Sr (+), F on Zr (+), O on Sr (2+), O on Zr (2+) and O on Zr (+) are left out, since each doesn't hold that charge here, and takes electrons from the valence band or from distant atoms. The O vacancy (+), O on Sr (4−), O on Sr (3−), O on Zr (6−), O on Zr (5−), Sr on F (3−), Sr on F (2−), Sr on O (2−), Sr on O (−), Zr on F (3−), Zr on F (2−), Zr on O (4−) and Zr on O (3−) are left out, since each doesn't hold that charge here, and gives electrons to the conduction band or to distant atoms. Whether a defect holds a charge was tested only in PBEsol or r²SCAN, so a state that is left out might be held with the Fermi level between r²SCAN's band edge and HSE06's. One of the runs for each of F on Sr (+), F on Zr (+), O on Sr (2+), O on Zr (2+), Sr on O (4+), Zr on F (3+), Zr on O (4+), Zr on O (6+), F on Zr (−), F on Zr (5−), O on Sr (4−) and O on Zr (6−) gave no usable energy, so a cheaper form may have been missed."]}, "run_times": {"this_property": ["Our DFT code, r²SCAN single point (62 atoms, 18 k-points): 38 s on 4 vCPUs (AMD EPYC).", "Our DFT code, HSE06 single point with band energies (62 atoms, 18 k-points, bands at 1 k-point): 3.6 min on 32 vCPUs (AMD EPYC).", "Our DFT code, r²SCAN single point with band energies (62 atoms, 32 k-points, bands at 4 k-points): 21 s on 16 vCPUs (AMD EPYC).", "Our DFT code, r²SCAN DFPT Γ-point phonons, permittivity and Born charges with their ground state (62 atoms, 18 k-points, further k-points of its own for the field's response): 4.3 min on 16 vCPUs (AMD EPYC).", "pydefect, finite-size charge corrections, 219 runs: 2 to 6 s each on 4 vCPUs, summing to 10 min.", "Its runs, timed or not, include those on the perfect crystal, and any on an element, but not those behind its hull of competing phases."]}}